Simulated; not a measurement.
{"formula": "Nb3Ge", "space_group": "Pm-3n", "property": "sound speeds, the Debye temperature, and rough estimates of the thermal conductivity", "method": {"name": "Christoffel's equation for sound, starting from the crystal as relaxed in RPBE", "program": "dft", "run_in": "RPBE", "by_quantity": ["Debye temperature, longitudinal speed of sound, transverse speed of sound: RPBE, from the elastic constants"], "in_general": "The elastic constants, from strained cells in the ground state's own method, give the speeds and the Debye temperature. Cahill's model gives the conductivity of a glass, and Slack's formula a rough one for the crystal, with no scattering calculated and the anharmonicity guessed from Poisson's ratio. In our test on 51 measured crystals, with r²SCAN's elastic constants, Slack's was typically off by a factor of 2.6, either way. The ground state's own program gives the stresses. Our own scripts fit the elastic constants to them, and apply the published formulas."}, "values": {"longitudinal_sound_speed_of_a_polycrystal_in_km/s": 5.35, "shear_sound_speed_of_a_polycrystal_in_km/s": 2.54, "Debye_mean_of_the_sound_speeds_in_km/s": 2.86, "highest_sound_speed_in_any_direction_in_km/s": 5.35, "lowest_sound_speed_in_any_direction_in_km/s": 2.53, "acoustic_impedance_of_a_polycrystal_in_MRayl": 44.6, "Debye_temperature_from_the_elastic_constants_in_K": 328, "least_lattice_thermal_conductivity_at_300_K_by_Cahill's_model_in_W/(m_K)": 0.78, "lattice_thermal_conductivity_at_300_K_by_Slack's_formula_in_W/(m_K)": null}, "structure": {"cell": {"a": 5.193}, "sites": [["Nb", "6c", 0.25, 0, 0.5], ["Ge", "2a", 0, 0, 0]], "relaxed_in": "RPBE", "starting_structure": "a calculated one from the Materials Project"}, "notes_on_the_results": {"notes": ["Sound, from the elastic constants by the DFT code's RPBE: in a polycrystal 5.35 km/s lengthwise and 2.54 in shear, from a bulk modulus of 167 GPa, a shear modulus of 53.8 GPa and a density of 8.33 g/cm³. Its acoustic impedance is 44.6 MRayl.", "The three waves' speeds in km/s are 5.34, 2.55 and 2.55 along a. Over all directions they range from 2.53 to 5.35.", "Debye temperature: 328 K, from a mean speed of 2.86 km/s, which is over the single crystal's directions and weights the slowest waves most.", "Cahill's model gives 0.78 W/(m K) at 300 K for the conductivity that its lattice would have as a glass, which is roughly the least that it could have.", "In RPBE it is a metal, whose electrons carry and scatter heat, so Slack's estimate is left out."]}, "run_times": {"this_calculation": ["RPBE relaxation in a fixed cell for the elastic constants, 2 runs (8 atoms, 13×13×13 k-mesh): 60 s (8 steps) and 97 s (6 steps) on 16 vCPUs."]}}